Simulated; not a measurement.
{"formula": "BaAu2GaAl", "space_group": "I-4m2", "property": "plasma frequency and Fermi velocity", "method": {"name": "r²SCAN", "program": "The DFT code and BoltzTraP2 26.3.1", "known_error": "In our tests on 28 metals, its plasma frequencies missed the measured ones by 13% in the median and were mostly too high, most of all in the magnets Fe and FeSn, at 1.7 and 2.6 times the measured."}, "notes": ["BoltzTraP2 interpolated the bands from 399 irreducible k-points. The sums over the Fermi surface are at 300 K, without spin–orbit coupling. The plasma frequency is Drude's, unscreened. All electrons are taken to have one mean free path λ, which isn't calculated. Correlations that make electrons heavier are left out."], "structure": {"cell": {"a": 4.514, "c": 11.406}, "sites": [["Ba", "2a", 0, 0, 0], ["Au", "4e", 0, 0, 0.3645], ["Ga", "2c", 0, 0.5, 0.25], ["Al", "2d", 0, 0.5, 0.75]], "relaxed_in": "r²SCAN", "starting_structure": "a calculated one from the Alexandria database"}, "values": {"plasma_frequency_eV": 5.18, "rms_fermi_velocity_1e5_m_per_s": 6.53, "resistivity_times_mean_free_path_1e-16_ohm_m2": 13.1, "lowest_plasma_frequency_eV": 3.72, "highest_plasma_frequency_eV": 5.77, "resistivity_times_mean_free_path_along_best_axis_1e-16_ohm_m2": 10.6, "resistivity_times_mean_free_path_along_worst_axis_1e-16_ohm_m2": 24.5}, "ground_state": {"method": "r²SCAN", "program": "dft", "energy_above_hull_meV_per_atom": 56, "magnetic_order": "none"}, "notes_on_the_results": {"notes": ["The plasma frequency is 5.77 eV in the ab plane and 3.72 along c, with a root mean square of 5.18. On their own k-mesh, these sums have 0.56 states per eV and atom at the Fermi level.", "The resistivity times λ is 10.6 × 10⁻¹⁶ Ω m² in the ab plane and 24.5 along c, with a harmonic mean of 13.1."]}, "run_times": {"this_property": ["r²SCAN single point with band energies, 4 runs (5 atoms, 400 k-points): from 21 s (bands at 66 k-points) to 48 s (bands at 320 k-points) on 4 vCPUs (Intel Xeon), summing to 2.5 min.", "r²SCAN single point with band energies (5 atoms, 400 k-points, bands at 399 k-points): 10 s on 16 vCPUs (Intel Xeon).", "BoltzTraP2, band interpolation and Boltzmann transport, 3 runs (5 atoms, 5 bands): from 11 s (66 irreducible k-points) to 11 s (399 irreducible k-points) on 4 vCPUs (Intel Xeon), summing to 33 s.", "Together these used 15 vCPU-minutes."]}}